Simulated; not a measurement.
{"formula": "Hf2FeNi9", "space_group": "P4/mmm", "property": "magnetocrystalline anisotropy and orbital moments", "method": {"name": "r²SCAN with spin–orbit coupling, in the projected form, by second variation, summed by tetrahedra", "program": "dft", "known_error": "On 20 ferromagnetic metals in our tests, given their measured structures and orders, it had the measured easy direction for 16 and the anisotropy constant within a factor of two for 10, but another order can reverse its sign. r²SCAN has no unique form for spins that can tilt. On 60 random magnets with small cells, in the DFT code but with smearing, older PAW data and coarser k-meshes, the spin–orbit part in its multicollinear form, which we trust less, differed from the projected form's by a median of 21%, and had the other sign for 6. In the projected form, second variation came within 10% of self-consistent runs for 56 of the 58 of those that had both."}, "notes": ["With so heavy an element, second variation can be a third off a self-consistent result.", "The anisotropy is for 0 K, and includes the dipolar energy. We haven't tested the orbital moments against measurements.", "An element's sites are numbered as they come in the structure.", "The remaining notes are on the crystal's structure and ground state.", "r²SCAN puts the magnetic metals Cr, Fe and Co too low in energy beside many of their compounds, so one that has been made can seem unstable, most of all where that element is among its competing phases.", "r²SCAN can give a metal moments that are too large, or that the real one lacks, and can choose the wrong order."], "caution": "The crystal's structure or ground state is in some doubt; see the notes after the results.", "structure": {"cell": {"a": 3.648, "c": 10.847}, "sites": [["Hf", "2g", 0, 0, 0.3266], ["Fe", "1a", 0, 0, 0], ["Ni", "1c", 0.5, 0.5, 0], ["Ni", "2e", 0, 0.5, 0.5], ["Ni", "2h", 0.5, 0.5, 0.3287], ["Ni", "4i", 0, 0.5, 0.1537]], "relaxed_in": "r²SCAN", "starting_structure": "a calculated one from the Alexandria database"}, "values": {"anisotropy_constant_MJ_per_m3": -0.054, "anisotropy_energy_meV_per_magnetic_atom": -0.024, "easy_plane_at_right_angles_to": "c", "direction_is_clear_of_the_k_point_error": true, "field_that_turns_it_out_of_the_plane_T": 0.31, "spin_magnetisation_T": 0.44, "orbital_moments_μB": {"spins along c": {"Fe": 0.056, "Ni1": 0.043, "Ni3": -0.001, "Ni4": 0.027}, "spins along a": {"Fe": 0.056, "Ni1": 0.044, "Ni3": 0.002, "Ni4": 0.026}}}, "ground_state": {"method": "r²SCAN", "program": "dft", "energy_above_hull_meV_per_atom": 40, "magnetic_order": "ferromagnetic", "kind_of_order_is_decided_in_this_method": false}, "notes_on_the_results": {"notes": ["Spin–orbit coupling is added to the collinear state by second variation. In r²SCAN the spin moments within atomic spheres are Fe 3.33, Ni1 0.70, Ni4 0.47 μB. The magnetic atoms are taken to be those of Fe and Ni1.", "The spins lie in the plane at right angles to c. Along c they cost 0.0244 meV per magnetic atom more, so K = −0.054 MJ/m³, to within about 0.017 from the k-points and how they are summed.", "In meV per magnetic atom, the energy along a less that along c is made of +0.018 from spin–orbit coupling in second variation with smearing, +0.013 from removing the smearing and −0.056 from the dipolar fields between the atoms (without a sample's shape). Half the change in each element's spin–orbit energy is Hf +0.018, Fe +0.005, Ni −0.013. That splits what two elements cause together equally between them, and would add up to the first part if second order were exact. Here the shares add up to +0.011, which is far from it, so they are at best a rough guide to which element causes the anisotropy.", "Orbital moments are means over a site's atoms, projected on orthogonalised (Löwdin) atomic orbitals, in second variation, and positive where parallel to the atom's spin.", "As a magnet it has no easy axis, and so no magnetic hardness.", "The dipolar part is summed over the spin density of the run without spin–orbit coupling. It leaves out each atom's field on itself, taking an atom to be all the points that lie nearest to it.", "In its projected form, r²SCAN sees the spin density only along the direction that is being tested, so a tilt of the spins away from that direction has no exchange field.", "The finest k-mesh has 2,304 points. The directions' energies are summed on it by tetrahedra, which have no smearing but converge more slowly with the k-mesh. The density, the spin and orbital moments and the elements' shares have a Gaussian smearing of 0.1 eV. The PAW data and the cutoff, of 561 eV, are the defaults of the DFT code.", "The remaining notes are on the crystal's structure and ground state.", "The magnetic order is undecided, since the lowest states are too close to rank with confidence."]}, "run_times": {"this_property": ["r²SCAN single point (12 atoms, 288 k-points, spin-polarised): 71 s on 4 vCPUs (Intel Xeon).", "NumPy and SciPy, dipolar sum over the spin density: 12 s on 4 vCPUs (Intel Xeon).", "r²SCAN single point with force-theorem magnetic anisotropy, continued from the converged state (12 atoms, 288 k-points, 2,304-point k-mesh for the non-self-consistent bands, spin-polarised): 13 min on 4 vCPUs (Intel Xeon).", "Together these used 56 vCPU-minutes."]}}